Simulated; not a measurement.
{"property": "migration barrier, by several methods", "host": "CdTe", "host_structure": "zinc-blende", "defect": "interstitial O", "charge": 0, "unpaired_electrons": 0, "definition": "The highest point of the lowest path that was found on which the guest can travel without end in at least one direction, counted from the defect's lowest form (a form is a relaxed local minimum), at a fixed charge and spin. As for diffusion in equilibrium, the path needn't pass through that form, though a guest that starts there has to get out of it first. The guest may take a host atom's site while that atom stays beside it (within 3.3 Å for the lowest form, unless the path has a lower one, and about 4.7 Å on the way, or 0.3 Å more in the larger cell). It leaves out the energy to form the defect, and any trapping at others. That path is r²SCAN's, for travel in all three dimensions. A rough first look in r²SCAN tried the charges +2, 0 and −2, and set aside +2, for which it had no lowest form that held its carriers. This one was taken as the lowest of the rest over part of the gap. It needn't be the stable one at a given Fermi level.", "in_every_method": "The structures are r²SCAN's, in fixed supercells on the host's r²SCAN lattice, and the other methods' values are at those. A method shares the doubts of those that it builds on. There is no zero-point, thermal or spin–orbit term, and the two functionals have no added dispersion term. The values are for supercells with no spin polarisation, and a state with opposite moments on two parts of the defect can be lower.", "check_against_measurements": "Only the two functionals were set against measurements of anything like this defect. The search can miss a lower form or path, which no later method would mend, and a measured barrier can include trapping or be along a harder direction.", "methods": [{"method": "r²SCAN", "program": "dft", "how": "Plane-wave PAW DFT, on the host's r²SCAN lattice, with the supercell fixed and all atoms free. Forms were relaxed from many starts and joined by climbing-image elastic bands, in r²SCAN at 420 eV, in 64 sites with 2×2×2 k-points. The search then went on from its low forms and hops in 128 sites with one mean-value k-point. In all it took 69 relaxations and 46 bands in r²SCAN. r²SCAN's barrier is from single points on the deciding structures, at 520 eV with 2×2×2 k-points. Those runs were made earlier, and aren't among the times below.", "known_error": "It missed 10 loosely measured barriers of interstitials, most in nitrides, by 0.43 eV on average (at worst 1.15 too low).", "barrier_eV": 0.93}, {"method": "HSE06", "program": "dft", "how": "r²SCAN's value, plus the change from r²SCAN to HSE06 in self-consistent single points, in 64 sites at 520 eV with 2×2×2 k-points.", "known_error": "With its own structures it did about as well as r²SCAN on those.", "barrier_eV": 1.06}, {"method": "RPA+ on r²SCAN's orbitals", "program": "dft", "how": "r²SCAN's value, plus the change from r²SCAN to exact exchange with random-phase correlation and a local short-range correction, evaluated once on r²SCAN's orbitals. That is for the whole cell of 64 sites at 500 eV, without the cores' correlation, at the one k-point (½, ½, 0).", "known_error": "It wasn't checked on this sort of defect, and was no nearer than r²SCAN to other guests' measured barriers. Another k-point moved its change by up to 0.24 eV in a test with a small gap, and by 0.03 or less in four others.", "barrier_eV": 0.98, "each_run_with_its_scf": ["70.4 minutes on 32 vCPUs, with 42 GiB", "71.5 minutes on 32 vCPUs, with 42 GiB"]}, {"method": "RPA+ on HSE06's orbitals", "program": "dft", "how": "HSE06's value, plus the change from HSE06 to exact exchange with random-phase correlation and a local short-range correction, evaluated once on HSE06's orbitals. That is for the whole cell of 64 sites at 500 eV, without the cores' correlation, at the one k-point (½, ½, 0).", "known_error": "It wasn't checked on this sort of defect, and was no nearer than r²SCAN to other guests' measured barriers. Other k-points moved its change by up to 0.05 eV in five hops in Si and Ge.", "barrier_eV": 1.01, "each_run_with_its_scf": ["45.5 minutes on 60 vCPUs, with 51 GiB", "101.8 minutes on 60 vCPUs, with 51 GiB"]}, {"method": "CCSD(T) embedded in RPA+", "program": "dft", "how": "The value in RPA+ on HSE06's orbitals, plus the change when coupled cluster with singles, doubles and perturbative triples replaces it for 60 electrons on and around 1 O, 2 Te and 1 Cd, in the same cell and at the same k-point. It keeps about 8 to 11 virtual natural orbitals for each occupied one, with an MP2 correction for more. The rest of the crystal stays in RPA+.", "known_error": "It wasn't checked on this sort of defect, and was no nearer than r²SCAN to other guests' measured barriers. A larger region or more virtual orbitals moved it by up to 0.03 eV in five simple closed-shell hops.", "barrier_eV": 1.02, "each_run_with_its_scf_and_rpa": ["191.0 minutes on 60 vCPUs, with 64 GiB", "213.5 minutes on 60 vCPUs, with 64 GiB"]}], "warnings_in_those_runs": {"correlation_precision": "With these settings, the correlated method runs partly below double precision."}, "structures": {"about": "r²SCAN's places in the smaller cell, in Å, of the atoms near the change, at the minimum and then at the saddle, where like atoms are paired by nearness. The saddle needn't lie beside the minimum, so the arrows needn't show a single hop, and an atom's periodic image may be nearer to the guest than the place that is shown. A star marks CCSD(T)'s region.", "unit_cell_ang": [[6.557, 0.0, 0.0], [0.0, 6.557, 0.0], [0.0, 0.0, 6.557]], "supercell_ang": [[0.0, 0.0, 13.115], [13.115, 0.0, 0.0], [0.0, 13.115, 0.0]], "atoms": ["O* 0.00 0.00 0.00 → -1.22 -0.15 -0.20", "Te* 0.74 -0.64 1.64 → 0.37 -0.41 1.40", "Cd* -1.42 1.52 -0.42 → -1.23 1.97 -0.20", "Te* -2.99 -0.28 -1.93 → -2.82 -0.41 -1.79", "Cd 2.28 -2.16 -0.21 → 2.07 -1.97 -0.19"]}, "run_times": ["r²SCAN single point, in the DFT code, 2 runs (65 atoms): 47 to 51 s each on 16 vCPUs (AMD EPYC).", "HSE06 single point, in the DFT code, 2 runs (65 atoms): 345 to 361 s each on 16 vCPUs (AMD EPYC).", "RPA+ single point on r²SCAN's orbitals, in the DFT code, 2 runs (65 atoms): 4,225 to 4,290 s each on 32 vCPUs (AMD EPYC).", "RPA+ single point on HSE06's orbitals, in the DFT code, 2 runs (65 atoms): 2,728 to 6,111 s each on 60 vCPUs (AMD EPYC, Intel Xeon).", "CCSD(T) within RPA+ single point on HSE06's orbitals, in the DFT code, 2 runs (65 atoms): 11,464 to 12,812 s each on 60 vCPUs (Intel Xeon)."]}